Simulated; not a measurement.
{"title": "HF splitting its H–F bond, from starts over InF₂ and As, on bare In₀.₅Ga₀.₅As(110) (after 2 HF)", "sort": "a cation's further halogenation", "process": "chemical etching, by neutral molecules or atoms in a vacuum, with no ions, light or solvent", "equation": "*InF₂ + HF(g) → *InF₂–F + H (on 1 As), where F65 is shared with Ga55", "notation": "A star marks an atom that is bound to the rest of the solid, a dot a dangling bond, and (g) one molecule or atom in the gas. A cation is written with every halogen that touches it, shared ones included, and without its other anions, so that isn't its valence.", "surface": "bare In₀.₅Ga₀.₅As(110). The surface had already been through *In + *As + HF(g) → *In–F + *As–H. Then came *InF + *As + HF(g) → *InF–F + *As–H. Each earlier step gave the lowest such product that a search found, whatever its barrier. A freer search of one of those steps ended with another bond broken, and the search for this step didn't start from that form, whatever its energy.", "molecules": ["HF, hydrogen fluoride"], "series": [{"series": "A molecule parts over two of the surface's atoms (the etchant: HF; the proton's relay: none; the earlier steps: 2 × HF on one cation; the atoms to which its halves are drawn: a cation and As)", "what_changes": "the surface and its site", "here": "bare In₀.₅Ga₀.₅As(110); In and As"}, {"series": "A molecule parts over two of the surface's atoms (the etchant: HF; the proton's relay: none; the surface: bare In₀.₅Ga₀.₅As(110); the atoms to which its halves are drawn: In and As; the earlier steps' gas: HF)", "what_changes": "the number of earlier steps on that atom", "here": "2"}, {"series": "A molecule parts over two of the surface's atoms (the etchant: HX; the proton's relay: none; the surface: bare In₀.₅Ga₀.₅As(110); the earlier steps: 2 × HX on one In; the atoms to which its halves are drawn: In and As)", "what_changes": "the halogen X", "here": "F"}], "method": {"slab": "The slab was cut from the bulk crystal, with 5 atomic layers and a bare, relaxed back. The lowest 2 are held. For this record DFT relaxed all but the 24 held atoms of the slab's 64 (Ga₁₅In₁₅As₃₀H₂F₂), in a periodic cell of 10.16 by 14.35 Å at 90° (1.46 nm²) that is 25 Å high.", "dft": "Plane-wave PAW DFT in our DFT code, with a cutoff of 570 eV (around which the plane waves fade out), a 2×2 mesh of k-points shifted from Γ by 0.5 and 0.5 of a step, Gaussian smearing of 0.01 eV and a dipole correction. Each gas is one molecule in a box, at the same cutoff. Structures were converged on r²SCAN+rVV10's own forces, to 0.03 eV/Å unless a doubt says otherwise, by our optimiser, in which a learned potential only chooses the next point. Each energy is then a single point with a search for lower electronic states, magnetic ones included. The values in HSE06-D3(BJ), rev-vdW-DF2, RPBE and ωB97M-V are such single points on r²SCAN+rVV10's structures, and not those methods' own minima or saddles. RPBE has no dispersion term, so can put a state that dispersion binds, as it does a large adsorbed molecule, far too high. VASP 6.6.1 repeated r²SCAN+rVV10's single points, with its own PAW datasets and a cutoff of 600 eV.", "search": "Paths were searched with the potential PET-MAD (PET-MAD-S 1.6, learned from r²SCAN without spin), with D3(BJ) added. From 3 choices of reacting atoms it relaxed 240 poses with the bonds half made, tried to climb from 4 of them to saddles, and drove the bonds from 78 other starts, and found 0 paths. The choices were of these sorts: over two atoms that aren't bonded; over two bonded atoms. A path, or another reaction altogether, may exist. Beside those counts, a second search from 25 new starts, with another learned potential, offered DFT no further path.", "zero_point_terms": "They are harmonic, from the vibrations of 14 atoms at and around the reacting bonds, with all the others held."}, "known_errors": ["This sort of step hasn't been checked against measurements. Where 17 saddles from the same search were set against experiments, mostly for small molecules on silicon and metals, r²SCAN+rVV10's energy from the gas was off by 0.38 eV on average (70% of their mean size), and too low in 16.", "In a random 44 steps with a whole barrier, a harder search from another seed moved that by a mean 0.04 eV (3%), and lowered no highest saddle by over 0.05 eV, but in two it found only a barrier 0.3 or 0.5 eV (5 or 48%) higher. Of eight with a partial or stray path, it lowered one by 1.05 eV (75% of those barriers' mean). Of 11 with no barrier, it gave a saddle in one. ", "Energies are electronic ones, extrapolated to no smearing, with no zero-point, thermal or entropy terms and no spin–orbit coupling. They hold for this slab and coverage, and the slab's size wasn't varied for this case.", "A surface that earlier steps prepared may not be in its lowest form. "], "doubts": ["The alloy is modelled as ordered, with alternate cube planes of In and Ga, so that the two alternate along the face's chains."], "reacting_bonds": {"mechanism_searched": "The molecule's F goes to In. Its H is drawn towards As, but may end elsewhere.", "where_the_product's_search_began": "over two atoms that aren't bonded", "bonds_to_form": ["In52–F65"], "bonds_to_break": ["F65–H66"], "pairs_that_the_search_drew_together": ["As51–H66"]}, "outcome": "No path for this step was found, so the barrier is unknown. The search ended thus: “The search with the potential found no path.” The product is the lowest that a separate search with the potential found, relaxed by DFT.", "values": [{"quantity": "barrier", "definition": "No path was found.", "eV": null}, {"quantity": "reaction energy", "definition": "The energy of the surface after the step less that of the reactants apart. It's negative where the step releases energy.", "eV": {"r²SCAN+rVV10": -0.8, "HSE06-D3(BJ)": -0.55, "rev-vdW-DF2": -0.6, "RPBE": -0.25, "ωB97M-V": -0.72, "r²SCAN+rVV10 in VASP": -0.79}, "agreement": "The slab's 4 methods with dispersion agree on the sign, and span 0.25 eV, or 31% of r²SCAN+rVV10's value. RPBE, without dispersion, has the same sign as r²SCAN+rVV10.", "zero_point_term_to_add_eV": {"r²SCAN+rVV10": 0.0}}], "states": {"about": "All of these are r²SCAN+rVV10's, unless a key names another method. An atom's number is its place in the cell, and a bonded neighbour is any atom within about 1.3 times the sum of the covalent radii, which at a saddle can be a mere contact. Energies count from the surface before the step, with any arriving gas far away. Stiff vibrations are the harmonic ones above 1300 cm⁻¹, of the atoms around the reacting bonds alone. A slab's gap and edges are those of the whole thin slab at its k-points, surface states and underside included, so they aren't the material's own. Those points omit Γ, so they can overstate even the slab's gap, and serve only to compare states. Where a molecule has no bound empty level, its LUMO is a state of its box. The dipole is the whole cell's, and is positive where its positive end is on top.", "in_order": [{"state": "the surface before the step", "is": "a minimum", "stiff_vibrations_per_cm": [2194, 2205], "bonded_neighbours_Å": {"As51": "Ga57 2.38, Ga43 2.49, In54 2.59", "In52": "F63 1.98, F61 2.01, As60 2.71, As37 2.75, As49 2.75"}, "bader_charges_e": {"As51": -0.49, "In52": 1.55}, "gap_eV": {"r²SCAN+rVV10": 1.7, "HSE06-D3(BJ)": 2.05}, "band_edges_from_the_vacuum_eV": {"r²SCAN+rVV10": {"highest_filled": -6.0, "lowest_empty": -4.3}, "HSE06-D3(BJ)": {"highest_filled": -6.17, "lowest_empty": -4.12}}, "dipole_e_Å": -0.48}, {"state": "the arriving gas", "is": "a molecule of HF", "lengths_Å": {"F65–H66": 0.92}, "stiff_vibrations_per_cm": [4095], "bonded_neighbours_Å": {"F65": "H66 0.92", "H66": "F65 0.92"}, "bader_charges_e": {"F65": -0.72, "H66": 0.72}, "homo_lumo_gap_eV": {"r²SCAN+rVV10": 9.73, "HSE06-D3(BJ)": 10.74}}, {"state": "the surface after the step", "is": "a minimum", "energy_eV": -0.8, "lengths_Å": {"In52–F65": 2.35, "F65–H66": 2.63, "As51–H66": 1.5}, "stiff_vibrations_per_cm": [2156, 2190, 2260], "bonded_neighbours_Å": {"As51": "H66 1.50, Ga57 2.41, Ga43 2.52, In54 2.63", "In52": "F63 1.97, F61 2.01, F65 2.35, As49 2.66, As37 2.82, As60 3.20", "F65": "Ga55 1.91, In52 2.35", "H66": "As51 1.50"}, "bader_charges_e": {"As51": -0.28, "In52": 1.68, "F65": -0.78, "H66": -0.12, "sum over the atoms from the gas": -0.9}, "gap_eV": {"r²SCAN+rVV10": 1.69, "HSE06-D3(BJ)": 2.07}, "band_edges_from_the_vacuum_eV": {"r²SCAN+rVV10": {"highest_filled": -6.01, "lowest_empty": -4.32}, "HSE06-D3(BJ)": {"highest_filled": -6.19, "lowest_empty": -4.12}}, "dipole_e_Å": -0.49, "other_bonds_since_the_reactants": "Ga55–F65 formed"}]}, "structures": {"about": "Positions in Å of the reacting groups and the atoms that hold them, with the vacuum along +z. The minima and saddles are r²SCAN+rVV10's. The slab is periodic in its plane, so two bonded atoms may be printed a cell apart.", "the surface before the step": "As37 9.35 13.21 12.61; Ga43 6.90 12.99 12.62; As49 9.21 16.65 14.42; As51 6.12 12.17 14.84; In52 10.04 14.11 15.11; In54 7.13 9.84 14.31; Ga55 6.83 16.99 14.08; Ga57 3.88 11.93 14.08; As60 2.53 13.89 14.60; F61 8.98 12.48 15.62; F63 10.39 14.91 16.89", "the surface after the step": "As37 9.33 13.26 12.67; Ga43 6.90 13.08 12.43; As49 9.37 16.80 14.34; As51 5.90 11.90 14.42; In52 9.31 14.31 15.29; In54 7.20 9.61 14.34; Ga55 6.92 16.67 14.39; Ga57 3.52 12.06 14.09; As60 12.44 14.00 14.73; F61 8.59 12.45 15.56; F63 10.13 14.65 17.05; F65 7.16 15.21 15.60; H66 6.22 12.76 15.61"}, "run_times": ["search for the lowest product with the learned potential PET-MAD and D3(BJ), 4 runs (62 to 66 atoms): 157 to 205 s each on 16 vCPUs (AMD EPYC).", "r²SCAN+rVV10 relaxation in our DFT code, with the learned potential PET-MAD choosing the steps, 9 runs (60 to 66 atoms): 41 to 93 s each on 16 vCPUs (AMD EPYC).", "r²SCAN+rVV10 single point in our DFT code, with a search for lower electronic states, 9 runs (60 to 66 atoms): 92 to 141 s each on 16 vCPUs (AMD EPYC).", "r²SCAN+rVV10 relaxation of a molecule in our DFT code, with the learned potential PET-MAD choosing the steps (2 atoms): 11 s on 8 vCPUs (AMD EPYC).", "r²SCAN+rVV10 single point of a molecule in our DFT code, with a search for lower electronic states (2 atoms): 17 s on 8 vCPUs (AMD EPYC).", "relaxations with the learned potential PET-MAD and D3(BJ) (64 atoms): 65 s on 8 vCPUs (Intel Xeon).", "search for the step's paths with the learned potential PET-MAD and D3(BJ), 2 runs (66 atoms): 2,128 to 5,794 s each on 16 vCPUs (AMD EPYC).", "starts for a second search with the learned potential PET-MAD and D3(BJ), 2 runs (66 atoms): 176 to 181 s each on 8 vCPUs (AMD EPYC).", "searches for saddles and their ends with a learned potential, and not DFT, 2 runs (66 atoms): 161 to 204 s each on one shared H100.", "rev-vdW-DF2 single point of a molecule in our DFT code, with a search for lower electronic states (2 atoms): 9 s on 8 vCPUs (AMD EPYC).", "RPBE single point of a molecule in our DFT code, with a search for lower electronic states (2 atoms): 6 s on 8 vCPUs (AMD EPYC).", "HSE06-D3(BJ) single point of a molecule in our DFT code, with a search for lower electronic states (2 atoms): 12 s on 8 vCPUs (AMD EPYC).", "ωB97M-V single point of a molecule in our DFT code, with a search for lower electronic states (2 atoms): 30 s on 8 vCPUs (AMD EPYC).", "rev-vdW-DF2 single point in our DFT code, with a search for lower electronic states, 2 runs (64 to 66 atoms): 79 to 87 s each on 16 vCPUs (AMD EPYC).", "RPBE single point in our DFT code, with a search for lower electronic states, 2 runs (64 to 66 atoms): 66 to 83 s each on 16 vCPUs (AMD EPYC).", "HSE06-D3(BJ) single point in our DFT code, with a search for lower electronic states, 2 runs (64 to 66 atoms): 29 to 31 s each on one H200.", "ωB97M-V single point in our DFT code, with a search for lower electronic states, 2 runs (64 to 66 atoms): 74 to 76 s each on one H200.", "r²SCAN+rVV10 force constants by finite differences in our DFT code, 2 runs (64 to 66 atoms): 1,092 to 1,253 s each on 16 vCPUs (AMD EPYC).", "r²SCAN+rVV10 force constants by finite differences in our DFT code (2 atoms): 25 s on 8 vCPUs (AMD EPYC)."]}